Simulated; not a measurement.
{"formula": "Sr3Al2Sn3", "space_group": "Cmcm", "property": "Mössbauer parameters", "of": {"nucleus": "119Sn"}, "method": {"name": "r²SCAN", "program": "dft", "known_error": "In our tests its isomer shifts missed 27 measured ones by 0.12 mm/s on average, and its splittings were typically a quarter off, and too large for tin(II)."}, "notes": ["The parameters are for atoms at rest. Velocities are for the γ ray of 23.87 keV. The splitting has the sign of eQVzz, for the excited level's tabulated quadrupole moment Q of −132 mb (Stone, IAEA, INDC(NDS)-0833, 2021). A site's number counts its element's sites in the structure's order.", "The isomer shift is against CaSnO₃ or SnO₂, from the density at the nucleus by a straight line that is fitted to the measured shifts of 27 sites. How well it ranks similar crystals hasn't been tested.", "Spin–orbit coupling is left out, which can move the gradients at and beside Sn. In our tests it moved some heavy elements' by next to nothing, and Bi's in Bi₂Se₃ by over half."], "values": {"sites": {"Sn1": {"isomer_shift_mm_per_s": 1.9, "quadrupole_splitting_mm_per_s": 1.56, "Vzz_1e21_V_per_m2": -18.9, "asymmetry": 0.04, "Vzz_axis": "along a"}, "Sn2": {"isomer_shift_mm_per_s": 2.02, "quadrupole_splitting_mm_per_s": -0.31, "Vzz_1e21_V_per_m2": 3.68, "asymmetry": 0.3, "Vzz_axis": "along a"}}, "mean_isomer_shift_mm_per_s": 1.98}, "structure": {"cell": {"a": 4.772, "b": 12.452, "c": 16.004}, "sites": [["Sr", "4c", 0, 0.1559, 0.25], ["Sr", "8f", 0, 0.4316, 0.1074], ["Al", "8f", 0, 0.2629, 0.5996], ["Sn", "4c", 0, 0.8583, 0.25], ["Sn", "8f", 0, 0.1379, 0.0472]], "relaxed_in": "r²SCAN", "starting_structure": "a calculated one from the Alexandria database"}, "ground_state": {"method": "r²SCAN", "program": "dft", "energy_above_hull_meV_per_atom": 43, "magnetic_order": "none"}, "notes_on_the_results": {"notes": ["By Löwdin's projections, Sn1's valence shell holds 1.28 s and 3.08 p electrons, of which the p orbital along the axis of Vzz holds 1.20 electrons, and the two across it 0.94 each on average; Sn2's valence shell holds 1.30 s and 2.91 p electrons, of which the p orbital along the axis of Vzz holds 0.93 electrons, and the two across it 0.99 each on average. These counts move charge from anions to cations, so they compare only between sites with like neighbours, and to about 0.03 electron. In our tests such counts followed large changes of a gradient, but not always those of about 10%. In a few test crystals an s electron was worth about +3.6 mm/s of shift, and a p electron −0.4."]}, "run_times": {"this_property": ["r²SCAN single point with electric field gradients, 2 runs (16 atoms): 13 s (192 k-points) and 22 s (450 k-points) on 16 vCPUs (AMD EPYC).", "r²SCAN single point (16 atoms, 192 k-points): 21 s on 16 vCPUs (AMD EPYC).", "Together these used 15 vCPU-minutes."]}}